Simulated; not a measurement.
{"formula": "Cd2P2O7·2H2O", "space_group": "P-1", "property": "electric field gradients and quadrupole couplings", "method": {"name": "r²SCAN", "program": "dft", "known_error": "In our tests on 74 crystals, 83 quadrupole couplings of various elements lay typically 10% from the measured ones, and within 25% four times in five, though small ones can be far off."}, "notes": ["The gradients are for atoms at rest. Vzz is the tensor's principal value of largest size. A coupling is the size of eQVzz/h, for the isotope's tabulated quadrupole moment Q (Stone, IAEA, INDC(NDS)-0833, 2021). A site's number counts its element's sites in the structure's order.", "Our tests had no ²H. Where water or a CH₃, NH₃ or NH₄ group turns, a measured coupling is an average, and can be far smaller.", "The remaining notes are on the crystal's structure and ground state.", "The gap in r²SCAN is typically 20 to 30% too narrow, by our tests."], "caution": "Some of these results are doubtful; see the notes after them.", "structure": {"cell": {"a": 6.591, "b": 7.322, "c": 8.018, "alpha": 84.87, "beta": 76.38, "gamma": 72.57}, "sites": [["Cd", "2i", 0.1967, 0.2415, 0.0144], ["Cd", "2i", 0.2477, 0.6367, 0.2519], ["H", "2i", 0.1577, 0.2786, 0.5192], ["H", "2i", 0.1745, 0.0479, 0.356], ["H", "2i", 0.178, 0.101, 0.6428], ["H", "2i", 0.4078, 0.9794, 0.243], ["P", "2i", 0.2335, 0.5167, 0.6851], ["P", "2i", 0.3261, 0.7943, 0.8561], ["O", "2i", 0.0021, 0.5327, 0.7888], ["O", "2i", 0.091, 0.1747, 0.5622], ["O", "2i", 0.1471, 0.7647, 0.007], ["O", "2i", 0.2548, 0.9919, 0.2441], ["O", "2i", 0.2618, 0.4756, 0.4991], ["O", "2i", 0.2736, 0.724, 0.6896], ["O", "2i", 0.3145, 0.0045, 0.8163], ["O", "2i", 0.3949, 0.3717, 0.7753], ["O", "2i", 0.448, 0.3236, 0.1259]], "relaxed_in": "r²SCAN", "starting_structure": "a guess, made by putting other elements into another crystal's structure, and relaxing or resizing it with learned potentials"}, "values": {"sites": {"Cd1": {"Vzz_1e21_V_per_m2": 8.5, "asymmetry": 0.53}, "Cd2": {"Vzz_1e21_V_per_m2": -7.03, "asymmetry": 0.93}, "H1": {"Vzz_1e21_V_per_m2": 3.14, "asymmetry": 0.09, "isotope": "2H", "quadrupole_coupling_size_MHz": 0.217, "highest_NQR_line_MHz": 0.168}, "H2": {"Vzz_1e21_V_per_m2": 3.37, "asymmetry": 0.1, "isotope": "2H", "quadrupole_coupling_size_MHz": 0.233, "highest_NQR_line_MHz": 0.18}, "H3": {"Vzz_1e21_V_per_m2": 3.38, "asymmetry": 0.1, "isotope": "2H", "quadrupole_coupling_size_MHz": 0.234, "highest_NQR_line_MHz": 0.181}, "H4": {"Vzz_1e21_V_per_m2": 3.31, "asymmetry": 0.12, "isotope": "2H", "quadrupole_coupling_size_MHz": 0.229, "highest_NQR_line_MHz": 0.178}, "P1": {"Vzz_1e21_V_per_m2": 5.54, "asymmetry": 0.35}, "P2": {"Vzz_1e21_V_per_m2": 5.31, "asymmetry": 0.09}, "O1": {"Vzz_1e21_V_per_m2": 8.28, "asymmetry": 0.58, "Vzz_axis": "towards a neighbouring P", "isotope": "17O", "quadrupole_coupling_size_MHz": 5.12, "highest_NQR_line_MHz": 1.45}, "O2": {"Vzz_1e21_V_per_m2": 10.8, "asymmetry": 0.98, "isotope": "17O", "quadrupole_coupling_size_MHz": 6.7, "highest_NQR_line_MHz": 1.78}, "O3": {"Vzz_1e21_V_per_m2": 8.23, "asymmetry": 0.8, "Vzz_axis": "towards a neighbouring P", "isotope": "17O", "quadrupole_coupling_size_MHz": 5.09, "highest_NQR_line_MHz": 1.39}, "O4": {"Vzz_1e21_V_per_m2": -11.2, "asymmetry": 0.93, "Vzz_axis": "at 87° to the line to its nearest atom, an H", "isotope": "17O", "quadrupole_coupling_size_MHz": 6.93, "highest_NQR_line_MHz": 1.85}, "O5": {"Vzz_1e21_V_per_m2": 8.98, "asymmetry": 0.53, "Vzz_axis": "towards a neighbouring P", "isotope": "17O", "quadrupole_coupling_size_MHz": 5.56, "highest_NQR_line_MHz": 1.59}, "O6": {"Vzz_1e21_V_per_m2": 12.4, "asymmetry": 0.62, "Vzz_axis": "at 29° to its shortest bond (to P)", "isotope": "17O", "quadrupole_coupling_size_MHz": 7.65, "highest_NQR_line_MHz": 2.15}, "O7": {"Vzz_1e21_V_per_m2": 8.04, "asymmetry": 0.45, "Vzz_axis": "towards a neighbouring P", "isotope": "17O", "quadrupole_coupling_size_MHz": 4.98, "highest_NQR_line_MHz": 1.44}, "O8": {"Vzz_1e21_V_per_m2": 8.09, "asymmetry": 0.67, "Vzz_axis": "towards a neighbouring P", "isotope": "17O", "quadrupole_coupling_size_MHz": 5.01, "highest_NQR_line_MHz": 1.4}, "O9": {"Vzz_1e21_V_per_m2": 8.52, "asymmetry": 0.65, "Vzz_axis": "towards a neighbouring P", "isotope": "17O", "quadrupole_coupling_size_MHz": 5.28, "highest_NQR_line_MHz": 1.48}}}, "ground_state": {"method": "r²SCAN", "program": "dft", "energy_above_hull_meV_per_atom": 0, "magnetic_order": "none"}, "notes_on_the_results": {"notes": ["By Löwdin's projections, O2's p orbital along the axis of Vzz holds 1.46 electrons, and the two across it 1.81 each on average; O4's p orbital along the axis of Vzz holds 1.91 electrons, and the two across it 1.59 each on average; O6's p orbital along the axis of Vzz holds 1.48 electrons, and the two across it 1.80 each on average. These counts move charge from anions to cations, so they compare only between sites with like neighbours, and to about 0.03 electron. In our tests such counts followed large changes of a gradient, but not always those of about 10%.", "Where the asymmetry is near 1, Vzz's sign and axis say little."]}, "run_times": {"this_property": ["r²SCAN single point with electric field gradients (34 atoms, 120 k-points): 23 s on 16 vCPUs (Intel Xeon).", "r²SCAN single point (34 atoms, 120 k-points): 37 s on 16 vCPUs (Intel Xeon).", "Together these used 16 vCPU-minutes."]}}